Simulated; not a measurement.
{"material": "amorphous HfO₂", "defect": "V in place of Hf", "method": "These results are calculated by density functional theory, in the hybrid HSE06 unless a key names another functional. The film is modelled by 6 periodic cells, with no surface, which were chosen from 12 for a low energy and a wide gap. First the learned potential PET-MAD-S 1.6 quenched them from the melt at about 70 K/ps, with springs to keep hot anions from pairing. r²SCAN then aged each by keeping whichever of over 100 local disturbances lowered it, and r²SCAN+rVV10 relaxed it to zero stress. Plain r²SCAN then relaxed its atoms once more. Each site is a random Hf atom of a cell. The film only relaxes about the defect, and isn't melted or annealed with it, so an impurity that was there during growth may be bonded otherwise. Our plane-wave PAW DFT code relaxed each charge at fixed volume and spin, first in r²SCAN (500 eV) from distorted starts and from the neighbouring charges' structures, and then in HSE06 (450 eV) from the best of those, at Γ. Spin–orbit coupling and zero-point motion are left out. Charged cells have Kumagai and Oba's correction, and vertical levels that of Gake et al., both in our own code, with the film's dielectric constants from perturbation theory in r²SCAN, at Γ in one to three of its cells.", "known_error": "In our tests, mostly on vacancies, H and main-group guests in oxides and nitrides, a site's thermodynamic level in HSE06 moved by 0.05 eV in VASP at the same structures (root mean square), by 0.2 in a cell four times as large, and by 0.2 with 60% more starts, which moved a mean of six sites by 0.1. Most hardly moved, and a few by 1 eV or more. Those starts moved HSE06's vertical levels by 0.4 eV, and formation energies in both HSE06 and r²SCAN by 0.2, apart from two sites in Si₃N₄. Where we compared them, HSE06's gaps of such cells lay from about 1.5 eV under measured ones (SiO₂ and AlN) to about 1 over (Nb₂O₅), so whether a level near an edge is in a real film's gap isn't settled.", "check_against_measurements": "In HSE06, eleven vertical levels in amorphous oxides were 0.9 eV from measured absorption, photoemission and detrapping energies (root mean square), which misses our bar of 0.6, though an absorption also has the attraction that these leave out. The error in a change was 1.2 eV, against 2.1 for predicting none. HSE06's thermodynamic levels in two silicate glasses failed against redox potentials in melts: under 80% of pairs were in order, and changes were worse than predicting none. A melt compensates each charge and these cells don't, and the errors follow the defect's charge, by about 1 eV for each unit.", "definitions": "A level is the Fermi level at which two relaxed charges are equal in energy, whatever barrier lies between them. A vertical level keeps the atoms of its first charge, and has no attraction between electron and hole. Each method's edges are its own highest filled and lowest empty levels of the same cell with nothing added. They can be tail states, and they and the film's own traps can lie on the miscoordinated atoms that a fast quench leaves. U is the level at which a charge gains an electron less that at which it loses one. It is given only at sites where every carrier is on or beside the defect, and the spin on the V changes in both steps with no bond between anions made or broken, so its mean needn't be the difference of the mean levels. A carrier counts as spread if under about half of it lies in a sphere of 15 atoms' volume. So small a cell can't hold a shallow, hydrogen-like state. A state with no unpaired electron is spin-restricted. Each method has its own state of each charge, which is the lowest that it found, except that one with a spread carrier has to be 0.7 eV lower to count, and one with a carrier trapped elsewhere 0.5 eV. Charges that weren't tried can be lower, as the film itself can trap further carriers. A bond is any contact within 0.45 Å of the covalent radii's sum that no third atom bridges at over 80°. Formation energies have the Fermi level at the method's own valence edge, and exchange atoms with bcc V and hcp Hf. They leave out what the glass itself gained, where undoing the defect shows a gain. If the V held all the change, its formal valence would be the charge plus 4. An atom's spin or share is that in its Voronoi cell.", "charges_tried": ["+1", "0", "−1", "−2"], "site": "4 of 6", "place_angstrom": [9.93, 0.0, 9.22], "bonds_of_the_Hf_that_was_there_in_r2scan": "O at 2.03, O at 2.04, O at 2.15, O at 2.17, O at 2.20, O at 2.23, O at 2.33 Å", "the_host_cells_atoms_by_number_of_bonds_in_r2scan": {"Hf": {"5": 1, "6": 12, "7": 23}, "O": {"2": 1, "3": 48, "4": 23}}, "structure_before_relaxing_made_from_the_r2scan_host": {"lattice_angstrom": [[10.731, 0.354, -0.204], [0.352, 11.184, -0.263], [-0.196, -0.263, 11.079]], "positions_angstrom": {"Hf1": [8.15, 4.39, 10.36], "Hf2": [6.52, 8.17, 0.96], "Hf3": [5.05, 9.75, 4.28], "Hf4": [5.68, 4.62, 1.51], "Hf5": [9.13, 2.59, 6.93], "Hf6": [9.82, 0.9, 3.98], "Hf7": [9.76, 9.43, 1.29], "Hf8": [4.0, 7.22, 2.78], "Hf9": [4.37, 0.43, 7.4], "Hf10": [1.1, 4.89, 3.71], "Hf11": [6.21, 9.71, 9.57], "Hf12": [2.88, 9.16, 7.96], "Hf13": [6.88, 1.65, 9.15], "Hf14": [8.8, 4.62, 2.67], "Hf15": [0.75, 5.02, 8.54], "Hf16": [2.84, 2.95, 1.49], "Hf17": [4.22, 3.53, 9.6], "Hf18": [8.93, 1.56, 1.19], "Hf19": [5.09, 0.73, 1.25], "Hf20": [7.72, 10.66, 6.11], "Hf21": [0.79, 6.07, 0.69], "Hf22": [3.02, 6.62, 5.92], "Hf23": [1.5, 8.84, 3.81], "Hf24": [3.48, 6.77, 10.52], "Hf25": [1.32, 0.41, 6.57], "Hf26": [8.81, 7.66, 9.38], "Hf27": [3.44, 3.35, 5.3], "Hf28": [8.58, 8.11, 4.08], "Hf29": [6.67, 1.88, 3.67], "Hf30": [6.2, 4.93, 4.94], "Hf31": [9.03, 5.56, 6.01], "Hf32": [1.25, 0.03, 1.23], "Hf33": [10.7, 8.42, 6.75], "Hf34": [1.67, 1.64, 9.66], "Hf35": [5.88, 6.75, 8.15], "O36": [5.63, 9.95, 0.49], "O37": [5.1, 6.67, 1.01], "O38": [7.47, 6.11, 9.5], "O39": [10.81, 1.42, 2.28], "O40": [2.19, 3.48, 8.79], "O41": [7.95, 0.95, 5.09], "O42": [9.07, 11.05, 2.36], "O43": [10.54, 1.93, 5.62], "O44": [8.76, 2.49, 3.21], "O45": [7.03, 6.04, 6.59], "O46": [2.13, 6.72, 3.82], "O47": [0.91, 9.97, 7.49], "O48": [4.83, 2.74, 2.04], "O49": [7.5, 5.55, 1.09], "O50": [7.88, 6.13, 4.14], "O51": [3.53, 10.28, 5.97], "O52": [2.49, 0.38, 8.3], "O53": [5.38, 7.78, 9.98], "O54": [5.5, 0.1, 5.78], "O55": [1.67, 4.58, 1.75], "O56": [1.22, 2.21, 0.44], "O57": [6.34, -0.13, 8.14], "O58": [2.55, 7.16, 1.2], "O59": [5.06, 2.26, 8.2], "O60": [8.18, 8.28, 2.1], "O61": [4.12, 7.58, 7.42], "O62": [6.98, 1.55, 1.65], "O63": [10.22, 4.3, 7.11], "O64": [2.44, 3.2, 3.6], "O65": [2.91, 1.73, 6.24], "O66": [9.73, 9.28, 8.5], "O67": [1.78, 5.71, 10.11], "O68": [10.23, 11.03, 0.0], "O69": [3.05, 0.75, 1.72], "O70": [9.72, 6.76, 7.74], "O71": [7.91, 3.78, 5.74], "O72": [10.1, 5.19, 10.02], "O73": [3.5, 1.85, 10.62], "O74": [8.49, 0.78, 7.7], "O75": [9.36, 9.54, 5.64], "O76": [4.84, 5.41, 3.28], "O77": [4.58, 10.01, 8.48], "O78": [1.73, 8.3, 5.84], "O79": [1.09, 10.66, 4.57], "O80": [3.34, 9.27, 3.18], "O81": [6.86, 3.97, 3.11], "O82": [3.91, 4.5, 0.41], "O83": [5.89, 0.49, 10.49], "O84": [5.64, 8.46, 2.71], "O85": [1.08, 9.51, 1.84], "O86": [5.39, 2.95, 4.89], "O87": [10.1, 4.61, 4.29], "O88": [6.19, 3.38, 10.49], "O89": [7.15, 8.39, 8.21], "O90": [10.33, 7.99, -0.09], "O91": [2.65, 8.36, 9.71], "O92": [4.42, 7.64, 4.81], "O93": [6.98, 9.12, 4.89], "O94": [10.78, 1.75, 8.21], "O95": [1.06, -0.29, 10.27], "O96": [4.49, 5.06, 6.08], "O97": [8.91, 12.51, 9.95], "O98": [8.02, 9.16, -0.31], "O99": [4.52, 5.47, 9.13], "O100": [-0.42, 8.39, 3.39], "O101": [1.52, 6.6, 7.56], "O102": [5.43, 0.21, 3.24], "O103": [2.0, 4.79, 5.6], "O104": [8.94, 3.34, 11.97], "O105": [10.29, 6.02, 2.15], "O106": [8.04, 3.32, 8.59], "O107": [10.03, 7.14, 5.25], "V108": [9.93, 0.0, 9.22]}}, "gap_in_hse06_ev": 5.55, "gap_in_r2scan_ev": 4.42, "levels": [{"charges": "+1/0", "above_valence_edge_in_hse06_ev": 1.7, "below_conduction_edge_in_hse06_ev": 3.85, "above_valence_edge_in_r2scan_ev": 1.39}, {"charges": "0/−1", "above_valence_edge_in_hse06_ev": 2.34, "below_conduction_edge_in_hse06_ev": 3.21, "above_valence_edge_in_r2scan_ev": 1.89}, {"charges": "−1/−2", "above_valence_edge_in_hse06_ev": 3.88, "below_conduction_edge_in_hse06_ev": 1.67, "above_valence_edge_in_r2scan_ev": 3.17}], "vertical_levels": [{"from_charge": "+1", "to_charge": "0", "above_valence_edge_in_hse06_ev": 3.03, "below_conduction_edge_in_hse06_ev": 2.52}, {"from_charge": "0", "to_charge": "+1", "above_valence_edge_in_hse06_ev": 0.47, "below_conduction_edge_in_hse06_ev": 5.08}, {"from_charge": "0", "to_charge": "−1", "above_valence_edge_in_hse06_ev": 4.07, "below_conduction_edge_in_hse06_ev": 1.48}, {"from_charge": "−1", "to_charge": "0", "above_valence_edge_in_hse06_ev": 0.99, "below_conduction_edge_in_hse06_ev": 4.56}, {"from_charge": "−1", "to_charge": "−2", "above_valence_edge_in_hse06_ev": 5.17, "below_conduction_edge_in_hse06_ev": 0.38}, {"from_charge": "−2", "to_charge": "−1", "above_valence_edge_in_hse06_ev": 2.63, "below_conduction_edge_in_hse06_ev": 2.93}], "u_by_charge_in_hse06_ev": {"0": 0.65, "−1": 1.54}, "states_in_hse06": [{"charge": "+1", "unpaired_electrons": 0, "lowest_of_the_charges_tried_at_fermi_levels": "below 1.70 eV", "formation_energy_in_r2scan_ev": 2.93, "correction_included_in_hse06_ev": -0.1, "bonds_of_the_added_V": "O at 1.68, O at 1.72, O at 1.78, O at 1.81, O at 2.19 Å", "unpaired_electrons_tried_in_either_method": [0], "starts": {"HSE06": 1, "r²SCAN": 9}, "largest_force_ev_per_angstrom": 0.047, "relaxed_positions_of_atoms_that_moved_over_0.15_angstrom": {"Hf1": [8.21, 4.22, 10.41], "Hf5": [8.94, 2.66, 6.82], "Hf12": [2.98, 8.98, 8.07], "Hf18": [9.03, 1.76, 1.21], "Hf23": [1.47, 8.74, 3.67], "Hf24": [3.5, 6.62, 10.57], "Hf25": [1.46, 0.18, 6.4], "Hf32": [1.38, 0.04, 1.33], "O40": [2.02, 3.44, 8.79], "O42": [9.11, 11.16, 2.16], "O43": [10.5, 1.66, 5.84], "O47": [1.11, 9.86, 7.55], "O52": [2.38, 0.62, 8.2], "O55": [1.52, 4.46, 1.69], "O56": [1.19, 1.99, 0.46], "O62": [7.04, 1.72, 1.66], "O65": [2.95, 1.6, 6.04], "O66": [9.96, 9.33, 8.62], "O68": [10.25, 11.21, -0.28], "O74": [8.16, 1.01, 7.61], "O77": [4.43, 10.14, 8.67], "O78": [1.66, 8.27, 5.69], "O79": [1.17, 10.62, 4.38], "O85": [1.0, 9.46, 1.71], "O88": [6.06, 3.48, 10.49], "O91": [2.68, 8.19, 9.78], "O94": [10.43, 1.17, 8.81], "O95": [1.33, -0.63, 10.33], "O97": [8.68, 13.24, 10.17], "O100": [-0.54, 8.65, 3.44], "O104": [9.23, 3.52, 12.14], "O105": [10.35, 6.18, 2.27], "O106": [7.91, 3.44, 8.44], "V108": [10.48, -0.38, 9.46]}}, {"charge": "0", "unpaired_electrons": 1, "carriers": "on or beside the defect", "lowest_of_the_charges_tried_at_fermi_levels": "above 1.70 eV and below 2.34 eV", "formation_energy_in_r2scan_ev": 4.32, "bonds_of_the_added_V": "O at 1.74, O at 1.82, O at 1.88, O at 2.00, O at 2.09 Å", "atoms_with_most_spin": [{"atom": "V108", "spin": 0.98}], "unpaired_electrons_tried_in_either_method": [1], "starts": {"HSE06": 1, "r²SCAN": 10}, "largest_force_ev_per_angstrom": 0.021, "relaxed_positions_of_atoms_that_moved_over_0.15_angstrom": {"Hf1": [8.2, 4.21, 10.41], "Hf5": [8.97, 2.64, 6.86], "Hf12": [2.93, 9.04, 8.13], "Hf18": [9.01, 1.72, 1.2], "Hf23": [1.47, 8.75, 3.69], "Hf24": [3.49, 6.62, 10.59], "Hf25": [1.47, 0.21, 6.4], "O43": [10.52, 1.7, 5.82], "O47": [1.05, 9.9, 7.53], "O52": [2.41, 0.6, 8.18], "O55": [1.54, 4.48, 1.72], "O65": [2.95, 1.62, 6.04], "O66": [9.9, 9.28, 8.59], "O68": [10.25, 11.23, -0.19], "O74": [8.19, 0.96, 7.64], "O77": [4.44, 10.14, 8.67], "O79": [1.15, 10.62, 4.39], "O88": [6.06, 3.48, 10.51], "O91": [2.67, 8.22, 9.83], "O94": [10.47, 1.34, 8.72], "O95": [1.31, -0.51, 10.29], "O97": [8.66, 13.23, 10.17], "O100": [-0.51, 8.57, 3.39], "O104": [9.21, 3.49, 12.14], "O105": [10.34, 6.15, 2.27], "O106": [7.89, 3.43, 8.44], "V108": [10.41, -0.29, 9.29]}}, {"charge": "−1", "unpaired_electrons": 2, "carriers": "on or beside the defect", "lowest_of_the_charges_tried_at_fermi_levels": "above 2.34 eV and below 3.88 eV", "formation_energy_in_r2scan_ev": 6.22, "correction_included_in_hse06_ev": 0.25, "bonds_of_the_added_V": "O at 1.89, O at 1.93, O at 2.03, O at 2.14, O at 2.22, O at 2.41 Å", "atoms_with_most_spin": [{"atom": "V108", "spin": 1.88}], "other_minima": [{"uncorrected_energy_over_this_in_hse06_ev": 0.13, "unpaired_electrons": 2}], "unpaired_electrons_tried_in_either_method": [0, 2], "starts": {"HSE06": 2, "r²SCAN": 16}, "largest_force_ev_per_angstrom": 0.038, "relaxed_positions_of_atoms_that_moved_over_0.15_angstrom": {"Hf1": [8.18, 4.22, 10.42], "Hf18": [8.94, 1.7, 1.24], "O41": [8.03, 1.03, 5.23], "O68": [10.1, 11.23, -0.03], "O74": [8.5, 0.76, 7.86], "O97": [8.72, 13.21, 10.17], "O104": [9.13, 3.5, 12.14], "O106": [7.91, 3.35, 8.43], "V108": [10.17, -0.18, 8.98]}}, {"charge": "−2", "unpaired_electrons": 3, "carriers": "on or beside the defect", "lowest_of_the_charges_tried_at_fermi_levels": "above 3.88 eV", "formation_energy_in_r2scan_ev": 9.39, "correction_included_in_hse06_ev": 0.65, "bonds_of_the_added_V": "O at 2.08, O at 2.17, O at 2.17, O at 2.20, O at 2.29, O at 2.29 Å", "atoms_with_most_spin": [{"atom": "V108", "spin": 2.69}], "unpaired_electrons_tried_in_either_method": [1, 3], "starts": {"HSE06": 1, "r²SCAN": 11}, "largest_force_ev_per_angstrom": 0.02, "relaxed_positions_of_atoms_that_moved_over_0.15_angstrom": {"Hf1": [8.16, 4.21, 10.4], "Hf7": [9.7, 9.53, 1.18], "Hf12": [2.71, 9.36, 8.51], "Hf22": [3.03, 6.76, 6.03], "Hf23": [1.47, 8.75, 3.65], "Hf24": [3.49, 6.61, 10.61], "Hf25": [1.47, 0.22, 6.35], "O43": [10.57, 1.74, 5.7], "O51": [3.61, 10.32, 5.82], "O52": [2.44, 0.45, 8.17], "O55": [1.5, 4.45, 1.72], "O58": [2.55, 7.01, 1.28], "O61": [4.03, 7.68, 7.58], "O66": [9.86, 9.12, 8.48], "O68": [10.17, 11.26, -0.08], "O77": [4.48, 10.15, 8.65], "O78": [1.61, 8.24, 5.64], "O79": [1.14, 10.61, 4.36], "O85": [1.03, 9.47, 1.67], "O88": [6.07, 3.47, 10.54], "O91": [2.66, 8.29, 10.08], "O94": [10.58, 1.94, 8.43], "O95": [1.3, -0.48, 10.18], "O97": [8.66, 13.21, 10.17], "O100": [-0.49, 8.51, 3.33], "O104": [9.16, 3.49, 12.13], "O105": [10.32, 6.14, 2.27], "O106": [7.88, 3.37, 8.43], "V108": [10.08, -0.08, 9.03]}}]}